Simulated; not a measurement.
{"formula": "Hg2PdF4", "space_group": "Immm", "property": "effective masses", "method": {"name": "r²SCAN+rVV10 without spin–orbit coupling or phonons, as the bare bands' conductivity masses, averaged over each edge's carriers at 300 K", "program": "The DFT code and BoltzTraP2 26.3.1", "known_error": "We have no test on the edges of a gap that may lie between d levels, whose masses depend strongly on the functional."}, "notes": ["A carrier's mass is the harmonic mean over directions.", "The distance to the next band is the least at one k-point, among the states within 0.1 eV of the edge.", "Coordinates of k are in the reciprocal axes of the conventional cell.", "The remaining notes are on the crystal's structure and ground state.", "In our tests on compounds of Rh, Ir, Pd, Pt or Au with oxygen or a halogen, the gap in r²SCAN+rVV10 was typically 30 to 50% narrower than HSE06's, which may itself be too wide."], "caution": "Some of these results are doubtful; see the notes after them.", "structure": {"cell": {"a": 4.505, "b": 5.653, "c": 9.465}, "sites": [["Hg", "4i", 0, 0, 0.3658], ["Pd", "2a", 0, 0, 0], ["F", "8l", 0, 0.2289, 0.1567]], "relaxed_in": "r²SCAN+rVV10", "starting_structure": "a calculated one, made by putting other elements into a structure from the Materials Project or the Crystallography Open Database and relaxing it with the learned potential PET-OMat"}, "values": {"electron_mass_mₑ": 2.5, "electron_masses_by_direction_mₑ": {"along b": 1.7, "along a": 3.1, "along c": 3.8}, "electron_density_of_states_mass_mₑ": 4.0, "effective_density_of_conduction_states_at_300_K_per_cm3": 2e+20, "conduction_bottom_at": "zone-boundary point k = (0, 0.5, 0.5)", "distance_to_the_next_conduction_band_eV": 0.96, "hole_mass_mₑ": 0.94, "hole_masses_by_direction_mₑ": {"along c": 0.45, "along b": 1.3, "along a": 7.1}, "hole_density_of_states_mass_mₑ": 1.5, "effective_density_of_valence_states_at_300_K_per_cm3": 4.7e+19, "valence_top_at": "zone-boundary point k = (0, 0, 1)", "distance_to_the_next_valence_band_eV": 0.4}, "ground_state": {"method": "r²SCAN+rVV10", "program": "dft", "energy_above_hull_meV_per_atom": 74, "magnetic_order": "none"}, "notes_on_the_results": {"notes": ["The gap of these bands, 1.65 eV, is well under HSE06's with spin–orbit coupling, 2.90, so their edges may be other states than the real ones, or have other shapes."]}, "run_times": {"this_property": ["r²SCAN+rVV10 single point with band energies (7 atoms, 75 k-points, bands at 84 k-points): 11 s on 4 vCPUs (AMD EPYC).", "r²SCAN+rVV10 single point with band energies, 4 runs (7 atoms, 75 k-points): from 5 s (bands at 225 k-points) to 9 s (bands at 320 k-points) on 16 vCPUs (Intel Xeon), summing to 27 s.", "BoltzTraP2, band interpolation and Boltzmann transport (7 atoms, 3 bands, 510 irreducible k-points): 6 s on 4 vCPUs (AMD EPYC).", "Together these used 8.3 vCPU-minutes."]}}